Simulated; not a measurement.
{"formula": "Ag2PbPdBr8", "space_group": "P2/m", "property": "plasma frequency and Fermi velocity", "method": {"name": "r²SCAN+rVV10", "program": "The DFT code and BoltzTraP2 26.3.1", "known_error": "In our tests on 28 metals, its plasma frequencies missed the measured ones by 13% in the median and were mostly too high, most of all in the magnets Fe and FeSn, at 1.7 and 2.6 times the measured."}, "notes": ["BoltzTraP2 interpolated the bands from 460 irreducible k-points. The sums over the Fermi surface are at 300 K, without spin–orbit coupling. The plasma frequency is Drude's, unscreened. All electrons are taken to have one mean free path λ, which isn't calculated. Correlations that make electrons heavier are left out."], "caution": "The crystal's structure or ground state is in some doubt; see the notes after the results.", "structure": {"cell": {"a": 6.287, "b": 8.247, "c": 6.582, "beta": 90.31}, "sites": [["Ag", "2i", 0, 0.2661, 0], ["Pb", "1g", 0.5, 0, 0.5], ["Pd", "1h", 0.5, 0.5, 0.5], ["Br", "2m", 0.2253, 0, 0.1415], ["Br", "2n", 0.2546, 0.5, 0.1827], ["Br", "4o", 0.2649, 0.2903, 0.6617]], "relaxed_in": "r²SCAN+rVV10", "starting_structure": "a calculated one from the Alexandria database"}, "values": {"plasma_frequency_eV": 1.15, "rms_fermi_velocity_1e5_m_per_s": 2.02, "resistivity_times_mean_free_path_1e-16_ohm_m2": 90.0, "lowest_plasma_frequency_eV": 0.54, "highest_plasma_frequency_eV": 1.81, "resistivity_times_mean_free_path_along_best_axis_1e-16_ohm_m2": 41.2, "resistivity_times_mean_free_path_along_worst_axis_1e-16_ohm_m2": 243}, "ground_state": {"method": "r²SCAN+rVV10", "program": "dft", "energy_above_hull_meV_per_atom": 55, "magnetic_order": "none"}, "notes_on_the_results": {"notes": ["The plasma frequency is 1.81 eV at 3° from [101], 0.64 along [10−1] and 0.54 along b, with a root mean square of 1.15. On their own k-mesh, these sums have 0.35 states per eV and atom at the Fermi level.", "The resistivity times λ is 41.2 × 10⁻¹⁶ Ω m² at 2° from [101], 201 along b and 243 along [10−1], with a harmonic mean of 90.0.", "The remaining notes are on the crystal's structure and ground state.", "The crystal's strongest bonds, judged by their lengths, formed layers before its relaxation, and now form a three-dimensional network.", "In our runs, under 1% of the halogen-rich crystals that began from a measured structure were metals without moments. So the real crystal may distort, split its valences or take moments, and have a gap, though HSE06 seldom opened one in such a metal's own structure."]}, "run_times": {"this_property": ["r²SCAN+rVV10 single point with band energies, 5 runs (12 atoms, 144 k-points): from 25 s (bands at 320 k-points) to 40 s (bands at 460 k-points) on 16 vCPUs (Intel Xeon), summing to 2.6 min.", "BoltzTraP2, band interpolation and Boltzmann transport, 3 runs (12 atoms, 4 bands): from 2 s (65 irreducible k-points) to 4 s (460 irreducible k-points) on 4 vCPUs, summing to 8 s.", "Together these used 42 vCPU-minutes."]}}